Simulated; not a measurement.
{"formula": "RbYMnWO6", "space_group": "P2_1", "property": "relaxed structure and formation energy", "method": {"name": "r²SCAN+U (U = 1.7 eV on Mn and 3 eV on W)", "program": "dft", "known_error": "On oxides and halides with a U in our tests, it missed measured formation enthalpies by 0.03 eV per atom and volumes by 1% on average. Its competing phases and elements may have used any of our builds. Put on one zero, their energies agreed within 0.13 meV per atom in nine of ten, but about one magnetic run in fifty ended in another state."}, "notes": ["A learned potential took the relaxation's first steps, and DFT finished it. No distortion of lower symmetry was looked for, except any that an order of spins or orbitals brings, so the crystal may be unstable against one.", "The values with spin–orbit coupling rest on a further run, with no atom moved and the spins started along c. All the others leave it out.", "The hull is built from a list of measured and predicted phases of these elements, in the same method. Most of those were relaxed by a learned potential and then loosely by DFT, which in a few left the potential's cell as it was.", "The energies of the metals with a U, and of O₂, F₂ and Cl₂, each have a shift that is fitted to measured formation enthalpies.", "A label such as O1 counts that element's sites, in the structure's order.", "Our list of phases has no other structure of this formula, so none was compared.", "The relaxed crystal is itself among the listed phases, one from the Materials Project.", "Its gap is called direct or indirect in the zone of the magnetic cell, which is twice as large as the crystal's primitive cell and folds its bands.", "The formation energy isn't corrected for spin–orbit coupling.", "In our tests on oxides of divalent Mn or Ni, the gap in r²SCAN with a U was mostly too narrow, by up to 1.8 eV.", "r²SCAN+U can choose the wrong magnetic order, or give one to a crystal that really has none."], "structure": {"cell": {"a": 5.36, "b": 5.536, "c": 9.556, "beta": 92.99}, "sites": [["Rb", "2a", 0.2349, 0, 0.0126], ["Y", "2a", 0.2684, 0.0528, 0.5003], ["Mn", "2a", 0.2558, 0.5038, 0.6984], ["W", "2a", 0.2196, 0.4932, 0.2756], ["O", "2a", 0.0617, 0.1897, 0.2615], ["O", "2a", 0.0735, 0.169, 0.7348], ["O", "2a", 0.1333, 0.448, 0.4916], ["O", "2a", 0.2952, 0.5115, 0.0957], ["O", "2a", 0.4271, 0.7626, 0.3485], ["O", "2a", 0.4836, 0.7916, 0.651]], "relaxed_in": "r²SCAN+U (U = 1.7 eV on Mn and 3 eV on W)", "before_relaxation": {"source": "a calculated one from the Materials Project", "space_group": "P2_1", "cell": {"a": 5.43, "b": 5.622, "c": 9.8, "beta": 93.03}, "sites": [["Rb", "2a", 0.2325, 0, 0.0122], ["Y", "2a", 0.2699, 0.0486, 0.5011], ["Mn", "2a", 0.2553, 0.4992, 0.694], ["W", "2a", 0.2192, 0.489, 0.2798], ["O", "2a", 0.0551, 0.1886, 0.2588], ["O", "2a", 0.0737, 0.1701, 0.7337], ["O", "2a", 0.1289, 0.4412, 0.4894], ["O", "2a", 0.3024, 0.5118, 0.1017], ["O", "2a", 0.4282, 0.7604, 0.354], ["O", "2a", 0.4857, 0.7876, 0.6478]]}}, "values": {"formation_energy_eV_per_atom": -2.668, "energy_above_hull_meV_per_atom": 27, "band_gap_eV": 2.6, "gap_is_direct": false, "least_direct_gap_eV": 2.69, "density_g_per_cm3": 5.97, "volume_Å3_per_atom": 14.16, "magnetic_order": "antiferromagnetic", "kind_of_order_is_decided_in_this_method": true, "net_moment_μB_per_formula_unit": 0.0, "band_gap_with_spin_orbit_eV": 2.51, "dimensions_of_bonding": 3, "is_polar": true, "nearest_neighbours_Å": {"W–O": 1.79, "Mn–O": 2.04, "Y–O": 2.23, "Rb–O": 2.77}, "neighbours": {"Rb": "6 O at 2.77 to 2.97 Å [2 more O at 3.45 to 3.51 Å]", "Y": "8 O at 2.23 to 2.60 Å [1 more O at 3.26 Å]", "Mn": "5 O at 2.04 to 2.23 Å [MnO₅ square pyramid]", "W": "6 O at 1.79 to 2.15 Å [WO₆ octahedron, uneven bonds, angles 79 to 99°]", "O1 and O2": "1 W at 1.85 to 1.88 Å, 1 Mn at 2.04 to 2.13 Å (W–O–Mn 144 to 148°), 1 Y at 2.60 Å and 1 Rb at 2.80 to 2.90 Å", "O3, O5 and O6": "1 Mn at 2.07 to 2.23 Å, 1 W at 1.97 to 2.15 Å and 2 Y at 2.23 to 2.42 Å", "O4": "1 W at 1.79 Å and 4 Rb at 2.77 to 2.97 Å"}, "shortest_distances_of_other_pairs_Å": {"Y–Mn": 3.14, "Y–W": 3.25, "Rb–W": 3.58, "Y–Y": 3.72, "Mn–W": 3.74, "Rb–Rb": 3.74, "Rb–Mn": 3.78}, "lowest_mixture_of_other_formulas": [{"formula": "Y2WO6", "space_group": "P2/c", "share_of_atoms": 0.45, "formation_energy_eV_per_atom": -3.321, "structure_is_from": "the Materials Project"}, {"formula": "Rb2WO4", "space_group": "C2/m", "share_of_atoms": 0.35, "formation_energy_eV_per_atom": -2.306, "structure_is_from": "the Materials Project"}, {"formula": "MnO", "space_group": "Fm-3m", "share_of_atoms": 0.2, "formation_energy_eV_per_atom": -1.97, "structure_is_from": "the Materials Project"}], "energy_above_that_mixture_meV_per_atom": 27}, "notes_on_the_results": {"notes": ["Through its 8 O, Y shares faces with 1 Mn and 1 W, edges with 2 Y, 2 Mn and 2 W, and corners with 2 Y, 1 Mn and 1 W. Through its 5 O, Mn shares a face with 1 Y, edges with 2 Y, and corners with 1 Y and 5 W. Through its 6 O, W shares a face with 1 Y, edges with 2 Y, and corners with 1 Y and 5 Mn. That count leaves out Rb.", "The formation energy is relative to bcc Rb, hcp Y (ferromagnetic in r²SCAN, unlike the real metal; the moments lower that metal by about 40 meV per Y atom), Mn's fitted energy, W's fitted energy and O₂'s fitted energy.", "Occupations of the d shells' natural orbitals, out of 1 for each spin, with U = 1.7 eV on Mn and 3 eV on W: Mn, majority 1.00, 0.99 × 2, 0.97, 0.96 and minority 0.11, 0.09, 0.04 × 2, 0.03; W, majority 0.40, 0.39, 0.35, 0.34 × 2 and minority 0.40, 0.39, 0.35 × 2, 0.31."]}, "run_times": {"relaxation_and_ground_state": ["The learned potential PET-OMat, first guess at the structure, which DFT may not use (20 atoms): 14 s on 4 vCPUs (AMD EPYC).", "r²SCAN+U single point, 7 runs (spin-polarised): from 8 s (20 atoms, 36 k-points) to 26 s (40 atoms, 12 k-points, light settings) on 16 vCPUs, summing to 1.8 min.", "r²SCAN+U single point, 8 runs (spin-polarised): from 12 s (20 atoms, 24 k-points, light settings) to 79 s (20 atoms, 144 k-points) on 4 vCPUs, summing to 3.8 min.", "r²SCAN+U single point, 2 runs (spin-polarised): 4 s (20 atoms, 144 k-points) and 5 s (40 atoms, 72 k-points) on one H100 GPU.", "r²SCAN+U relaxation (20 atoms, 36 k-points, spin-polarised, 7 steps): 21 s on 16 vCPUs (Intel Xeon).", "r²SCAN+U single point with band energies, 2 runs (40 atoms, 72 k-points, spin-polarised): 85 s (bands at 38 k-points) and 92 s (bands at 55 k-points) on 16 vCPUs (AMD EPYC).", "r²SCAN+U single point with band energies (40 atoms, 12 k-points, bands at 15 k-points, spin-polarised): 2.9 min on 4 vCPUs (Intel Xeon Platinum 8375C).", "r²SCAN+U+SOC single point with band energies (40 atoms, 12 k-points, bands at 15 k-points): 4.9 min on 16 vCPUs (AMD EPYC).", "Together these used 3.1 vCPU-hours and 9 s of an H100."]}}